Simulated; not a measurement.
{"material": "amorphous In₅₃Ge₂₈Ga₁₉ oxide", "nominal_atomic_percent": {"Ga": 7.2, "Ge": 10.61, "In": 20.08, "O": 62.12}, "how_its_cells_were_made": "The learned potential PET-MAD-S 1.6 cooled 6 melts of about 102 atoms (starting temperature 3200 to 3900 K) at 70 to 85 K/ps, with its pressure corrected to DFT's, to 45% of their starting temperature, and then to 300 K in a few ps. VASP, in r²SCAN+rVV10 without spin, then relaxed each glass's atoms and volume at 0 K. Springs kept the hot anions from pairing. So fast a quench leaves more disorder than a real glass has, and the composition may really crystallise or unmix.", "cell": "Number 4 of 6. One cell's values scatter about the glass's.", "atoms_in_the_cell": {"Ga": 8, "Ge": 10, "In": 20, "O": 62}, "structure": {"method": "A learned potential's quench, last relaxed in r²SCAN+rVV10 by our DFT code.", "cubic_cell_side_angstrom": 10.938, "positions_angstrom": {"Ga": [[5.98, 7.04, 8.04], [9.66, 6.96, 0.76], [10.9, 7.88, 6.55], [7.28, 9.23, 3.53], [3.36, 2.03, 7.75], [3.32, 5.95, 10.68], [10.38, 5.12, 5.12], [0.86, 8.29, 10.49]], "Ge": [[4.99, 8.53, 1.08], [0.22, 2.54, 8.2], [1.77, 8.43, 4.34], [1.66, 1.32, 5.6], [2.92, 10.75, 10.33], [8.25, 6.57, 3.37], [6.47, 0.12, 6.0], [5.52, 10.15, 8.75], [7.25, 10.72, 0.24], [4.85, 4.49, 6.66]], "In": [[8.6, 8.6, 8.94], [0.04, 1.0, 0.21], [9.75, 10.74, 6.09], [2.91, 6.65, 7.84], [3.21, 9.59, 6.9], [10.32, 9.4, 2.79], [8.17, 3.45, 1.14], [5.77, 4.15, 9.7], [5.29, 4.96, 2.08], [8.61, 5.03, 7.67], [2.56, 3.12, 0.91], [2.58, 5.06, 4.24], [7.34, 3.57, 4.48], [2.94, 10.79, 2.56], [8.2, 1.54, 8.92], [10.88, 4.13, 10.62], [4.29, 2.3, 4.02], [6.85, 1.15, 2.77], [10.82, 2.22, 3.28], [5.08, 7.73, 4.73]], "O": [[6.57, 8.85, 8.26], [7.6, 10.3, 1.98], [6.71, 1.45, 4.9], [1.02, 2.32, 9.75], [8.84, 4.18, 5.75], [0.2, 8.95, 4.99], [5.34, 3.66, 5.25], [0.72, 3.99, 4.46], [7.03, 1.5, 0.71], [6.16, 9.24, 10.87], [3.22, 5.13, 6.4], [10.42, 4.12, 8.49], [4.42, 6.03, 3.76], [0.52, 2.87, 1.4], [10.13, 7.56, 9.93], [4.77, 0.57, 3.0], [1.58, 2.59, 7.09], [2.28, 7.29, 9.82], [4.57, 3.4, 8.04], [1.23, 10.12, 10.21], [1.68, 8.1, 7.17], [4.62, 6.04, 9.08], [3.33, 3.76, 2.79], [6.2, 5.58, 6.85], [1.78, 4.97, 0.11], [6.14, 9.71, 4.99], [9.36, 2.38, 10.6], [8.71, 10.4, 10.19], [8.46, 7.71, 2.0], [3.47, 1.7, 5.91], [7.73, 6.64, 8.67], [1.62, 10.85, 6.65], [8.7, 2.59, 3.01], [7.31, 5.17, 3.04], [10.6, 0.36, 2.09], [5.07, 10.92, 7.15], [10.03, 1.25, 7.91], [10.81, 1.35, 5.21], [3.49, 1.14, 9.3], [6.73, 4.73, 0.46], [3.86, 9.58, 9.08], [9.76, 9.08, 7.33], [9.51, 5.17, 0.77], [5.55, 8.61, 2.71], [7.84, 0.24, 7.07], [10.31, 6.17, 6.65], [4.49, 6.86, 0.9], [5.98, 3.06, 2.83], [4.2, 4.21, 0.18], [4.54, 7.78, 6.88], [9.87, 6.26, 3.78], [2.49, 0.98, 0.78], [1.55, 6.75, 4.54], [3.63, 9.66, 0.77], [7.41, 3.46, 8.58], [8.87, 10.0, 4.22], [1.61, 9.28, 2.83], [0.13, 8.04, 1.28], [6.37, 0.49, 9.55], [2.05, 1.39, 3.83], [3.34, 9.09, 4.82], [7.29, 7.55, 4.46]]}}, "density": {"method": "The volume that VASP's r²SCAN+rVV10 gave after the learned potential's quench.", "known_error": "It was 4% from the measured density (root mean square) in 45 oxide glasses and dense films.", "g_per_cm3": 5.8}, "thermal_conductivity": {"method": "Calculated by the harmonic theory of Allen and Feldman, in r²SCAN+rVV10 without spin, by our plane-wave PAW DFT code. That relaxed the cell's atoms again at its volume, to 0.003 eV/Å, and found its force constants by perturbation theory, at 500 eV and Γ. They were interpolated to 4×4×4 wavevectors, with the long-ranged forces of the Born charges. A mode's diffusivity sums its couplings to the others by the heat flux, and we gave that sum's delta function a Gaussian's standard deviation of 1 meV, which is four spacings of the lower half of the modes. The modes have Bose–Einstein statistics, and the structure is frozen at every temperature. Anharmonicity, the long free paths of sound waves, any electrons' heat and a film's interfaces are left out.", "known_error": "It usually reads low, and it failed its check on films. For about 55 bulk oxide glasses at room temperature, it gave a median 0.8 of the measured value, and 0.65 to 1.1 for eight in ten. About a quarter of those were measured as diffusivities, which we multiplied by our own heat capacities. For 19 oxide and nitride films the median was 0.8 too, but that range was 0.5 to 1.6, and it predicted the changes between one laboratory's films no better than assuming none. In–Zn and In–Ga–Zn oxides read 0.45 to 0.75, and no oxide of Hf or Zr could be checked. Other temperatures are nearly unchecked, and the cold values can be much lower still, as Si₃N₄'s was at 100 K.", "at_300_k_w_per_m_k": 0.709, "along_x_y_and_z_at_300_k_w_per_m_k": [0.726, 0.679, 0.721], "by_temperature_w_per_m_k": {"100 K": 0.414, "150 K": 0.534, "200 K": 0.615, "250 K": 0.67, "300 K": 0.709, "400 K": 0.756, "500 K": 0.782, "600 K": 0.798}}, "dielectric_response": {"method": "Perturbation theory in r²SCAN+rVV10 by our DFT code, on a shifted 2×2×2 mesh, with the ions' part from the harmonic modes at Γ. One soft mode can dominate that part in a cell.", "known_error": "These weren't themselves checked against measurements. In 356 oxide cells both constants were a median 2% above those of a method in VASP, whose static constant erred by about 25% against measured oxides. That one was 1.6 to 1.8 times too high for five of nine films with much La or Zr, and only 0.4 to 0.6 of the four highest measured constants, those of Nb₂O₅, SrTa₂O₆, LaLuO₃ and a bismuth borate.", "electronic_dielectric_constant": 3.87, "static_dielectric_constant": 12.2, "mean_born_charges_e": {"Ga": 2.97, "Ge": 3.41, "In": 3.3, "O": -2.0}}, "run_times": ["r²SCAN+rVV10 relaxation, perturbation theory with a field and Allen–Feldman sums in our DFT code (100 atoms): 722 s on 16 vCPUs (AMD EPYC)."]}